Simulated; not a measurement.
{"formula": "Ca2Cu3Ga5", "space_group": "P-4m2", "property": "plasma frequency and Fermi velocity", "method": {"name": "r²SCAN", "program": "The DFT code and BoltzTraP2 26.3.1", "known_error": "In our tests on 28 metals, its plasma frequencies missed the measured ones by 13% in the median and were mostly too high, most of all in the magnets Fe and FeSn, at 1.7 and 2.6 times the measured."}, "notes": ["BoltzTraP2 interpolated the bands from 1792 irreducible k-points. The sums over the Fermi surface are at 300 K, without spin–orbit coupling. The plasma frequency is Drude's, unscreened. All electrons are taken to have one mean free path λ, which isn't calculated. Correlations that make electrons heavier are left out."], "values": {"plasma_frequency_eV": 5.29, "rms_fermi_velocity_1e5_m_per_s": 7.91, "resistivity_times_mean_free_path_1e-16_ohm_m2": 14.9, "lowest_plasma_frequency_eV": 2.7, "highest_plasma_frequency_eV": 6.19, "resistivity_times_mean_free_path_along_best_axis_1e-16_ohm_m2": 11.1, "resistivity_times_mean_free_path_along_worst_axis_1e-16_ohm_m2": 46.7}, "structure": {"cell": {"a": 4.249, "c": 10.065}, "sites": [["Ca", "2g", 0, 0.5, 0.2367], ["Cu", "1a", 0, 0, 0], ["Cu", "2g", 0, 0.5, 0.8883], ["Ga", "1b", 0.5, 0.5, 0], ["Ga", "1c", 0.5, 0.5, 0.5], ["Ga", "1d", 0, 0, 0.5], ["Ga", "2g", 0, 0.5, 0.6539]], "relaxed_in": "r²SCAN", "starting_structure": "a calculated one from the Alexandria database"}, "ground_state": {"method": "r²SCAN", "program": "dft", "energy_above_hull_meV_per_atom": 75, "magnetic_order": "none"}, "notes_on_the_results": {"notes": ["The plasma frequency is 6.19 eV in the ab plane and 2.70 along c, with a root mean square of 5.29. On their own k-mesh, these sums have 0.31 states per eV and atom at the Fermi level.", "The resistivity times λ is 11.1 × 10⁻¹⁶ Ω m² in the ab plane and 46.7 along c, with a harmonic mean of 14.9."]}, "run_times": {"this_property": ["r²SCAN single point with band energies (10 atoms, 256 k-points, bands at 50 k-points): 33 s on 4 vCPUs (Intel Xeon).", "r²SCAN single point with band energies, 9 runs (10 atoms, 256 k-points): from 20 s (bands at 288 k-points) to 74 s (bands at 896 k-points) on 16 vCPUs (Intel Xeon), summing to 6.9 min.", "BoltzTraP2, band interpolation and Boltzmann transport, 5 runs (10 atoms, 6 bands): from 4 s (50 irreducible k-points) to 26 s (1,792 irreducible k-points) on 4 vCPUs, summing to 59 s.", "Together these used 1.9 vCPU-hours."]}}